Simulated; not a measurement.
{"formula": "NbNi9Sn2", "space_group": "P4/mmm", "property": "orbital make-up of the electronic states", "method": {"name": "r²SCAN, with Löwdin's projections of the states", "program": "our DFT code", "known_error": "In our tests on 61 crystals, our DFT code and VASP agreed within 0.05 eV on a centre and 1 point on a share nine times in ten, but another choice of orbitals often changes a share by 10 to 60% of itself, and typically moves a centre by 0.1 eV, or by 0.3 for an early metal's d and 0.7 for a metal's p."}, "notes": ["Our DFT code projects the states on free atoms' orbitals, made orthogonal by Löwdin's method, and our own script averages over energy, so counts and shares are approximate.", "A shell's centre is the mean energy of the middle 80% of its filled states, over all its element's atoms, and its marks are the means around their 10% and 90% points. Its count includes its share of the bonds, so a formally empty shell has one too.", "Energies are from the Fermi level, and states are counted down to −12 eV, or −17 for Nb 4d, Sn 5s and Sn 5p. A shell may have gaps between its marks, so its centre is a mean and needn't be a level. Weight in a distant band can pull a mark far out, and the centre too.", "Densities of states are of both spins, and are converged to about 5%, except beside narrow peaks and in dips. Those at the Fermi level are averaged over about 0.1 eV, so beside a steep edge they take in its tail.", "The rest of the states lies in shells that aren't named, such as most elements' outer s, or in no orbital, as between the atoms. Most metals' empty p shells aren't projected on, so their neighbours' counts and shares take in part of that weight.", "These states are calculated without spin–orbit coupling, which would split Sn 5p."], "structure": {"cell": {"a": 3.679, "c": 10.972}, "sites": [["Nb", "1a", 0, 0, 0], ["Ni", "1c", 0.5, 0.5, 0], ["Ni", "2e", 0, 0.5, 0.5], ["Ni", "2h", 0.5, 0.5, 0.3305], ["Ni", "4i", 0, 0.5, 0.1601], ["Sn", "2g", 0, 0, 0.3329]], "relaxed_in": "r²SCAN", "starting_structure": "a calculated one, made by putting other elements into a structure from the Materials Project or the Crystallography Open Database and relaxing it with the learned potential PET-OMat"}, "values": {"filled_shells": {"Nb 4d": {"electrons_per_atom": 4.3, "centre_eV": -3.76, "lower_mark_eV": -5.5, "upper_mark_eV": -1.6}, "Ni 3d": {"electrons_per_atom": 8.9, "centre_eV": -2.21, "lower_mark_eV": -3.9, "upper_mark_eV": -0.9}, "Sn 5s": {"electrons_per_atom": 1.4, "centre_eV": -8.88, "lower_mark_eV": -11.0, "upper_mark_eV": -3.5}, "Sn 5p": {"electrons_per_atom": 3.0, "centre_eV": -4.79, "lower_mark_eV": -7.4, "upper_mark_eV": -2.0}}, "states_at_the_fermi_level_per_eV_per_atom": 0.35, "mean_states_per_eV_per_atom_in_ranges_from_the_fermi_level": {"−1.5 to 0 eV": 1.35, "−0.3 to 0 eV": 0.2, "0 to 0.3 eV": 0.67, "0 to 1.5 eV": 0.64}, "shares_at_the_fermi_level_percent": {"Ni 3d": 73, "Sn 5p": 15, "Nb 4d": 7, "the rest": 5}, "states_at_the_fermi_level_per_eV_per_atom_of_its_element": {"Nb 4d": 0.3, "Ni 3d": 0.33, "Sn 5s": 0.004, "Sn 5p": 0.32}}, "ground_state": {"method": "r²SCAN", "program": "our DFT code", "energy_above_hull_meV_per_atom": 1, "magnetic_order": "none"}, "notes_on_the_results": {"notes": ["Within 1.5 eV of the Fermi level the density of states, per eV and atom and averaged over about 0.1 eV, is highest (3.14) at the lower end of that range. Within 1.5 eV of the Fermi level it is lowest (0.18) at −0.20 eV."]}, "run_times": {"this_property": ["Our DFT code, r²SCAN single point with density of states (12 atoms, 400 k-points, 1,944-point k-mesh for the density of states): 28 s on 16 vCPUs (AMD EPYC)."]}}